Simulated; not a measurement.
{"formula": "SrAg6In6", "space_group": "Immm", "property": "plasma frequency and Fermi velocity", "method": {"name": "r²SCAN", "program": "The DFT code and BoltzTraP2 26.3.1", "known_error": "In our tests on 28 metals, its plasma frequencies missed the measured ones by 13% in the median and were mostly too high, most of all in the magnets Fe and FeSn, at 1.7 and 2.6 times the measured."}, "notes": ["BoltzTraP2 interpolated the bands from 2265 irreducible k-points. The sums over the Fermi surface are at 300 K, without spin–orbit coupling. The plasma frequency is Drude's, unscreened. All electrons are taken to have one mean free path λ, which isn't calculated. Correlations that make electrons heavier are left out."], "structure": {"cell": {"a": 5.779, "b": 9.762, "c": 9.898}, "sites": [["Sr", "2a", 0, 0, 0], ["Ag", "4h", 0, 0.2699, 0.5], ["Ag", "8k", 0.25, 0.25, 0.25], ["In", "4g", 0, 0.3478, 0], ["In", "4i", 0, 0, 0.3485], ["In", "4j", 0.5, 0, 0.1961]], "relaxed_in": "r²SCAN", "starting_structure": "a calculated one from the Alexandria database"}, "values": {"plasma_frequency_eV": 4.87, "rms_fermi_velocity_1e5_m_per_s": 7.68, "resistivity_times_mean_free_path_1e-16_ohm_m2": 17.2, "lowest_plasma_frequency_eV": 4.37, "highest_plasma_frequency_eV": 5.45, "resistivity_times_mean_free_path_along_best_axis_1e-16_ohm_m2": 14.3, "resistivity_times_mean_free_path_along_worst_axis_1e-16_ohm_m2": 19.2}, "ground_state": {"method": "r²SCAN", "program": "dft", "energy_above_hull_meV_per_atom": 0, "magnetic_order": "none"}, "notes_on_the_results": {"notes": ["The plasma frequency is 5.45 eV along a, 4.72 along b and 4.37 along c, with a root mean square of 4.87. On their own k-mesh, these sums have 0.33 states per eV and atom at the Fermi level.", "The resistivity times λ is 14.3 × 10⁻¹⁶ Ω m² along a, 18.9 along b and 19.2 along c, with a harmonic mean of 17.2."]}, "run_times": {"this_property": ["r²SCAN single point with band energies, 10 runs (13 atoms, 160 k-points): from 8 s (bands at 51 k-points) to 53 s (bands at 1,133 k-points) on 16 vCPUs, summing to 5.8 min.", "BoltzTraP2, band interpolation and Boltzmann transport, 5 runs (13 atoms): from 7 s (6 bands, 136 irreducible k-points) to 32 s (6 bands, 2,265 irreducible k-points) on 4 vCPUs (AMD EPYC), summing to 68 s.", "Together these used 98 vCPU-minutes."]}}